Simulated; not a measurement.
{"formula": "Ba2RhPt4Sb3", "space_group": "P-4m2", "property": "orbital make-up of the electronic states", "method": {"name": "r²SCAN, with Löwdin's projections of the states", "program": "our DFT code", "known_error": "In our tests on 61 crystals, our DFT code and VASP agreed within 0.05 eV on a centre and 1 point on a share nine times in ten, but another choice of orbitals often changes a share by 10 to 60% of itself, and typically moves a centre by 0.1 eV, or by 0.3 for an early metal's d and 0.7 for a metal's p."}, "notes": ["Our DFT code projects the states on free atoms' orbitals, made orthogonal by Löwdin's method, and our own script averages over energy, so counts and shares are approximate.", "A shell's centre is the mean energy of the middle 80% of its filled states, over all its element's atoms, and its marks are the means around their 10% and 90% points. Its count includes its share of the bonds, so a formally empty shell has one too.", "Energies are from the Fermi level, and states are counted down to −12 eV, or −17 for Ba 5p, Sb 5s and Sb 5p. A shell may have gaps between its marks, so its centre is a mean and needn't be a level. Weight in a distant band can pull a mark far out, and the centre too.", "Densities of states are of both spins, and are converged to about 5%, except beside narrow peaks and in dips. Those at the Fermi level are averaged over about 0.1 eV, so beside a steep edge they take in its tail.", "The rest of the states lies in shells that aren't named, such as most elements' outer s, or in no orbital, as between the atoms. Most metals' empty p shells aren't projected on, so their neighbours' counts and shares take in part of that weight.", "The empty d shell of Ba is projected on for the shares, and not for the counts.", "The d shell of Ba is wide enough to take in part of the neighbours' states, so its weight at the Fermi level can be too high.", "These states are calculated without spin–orbit coupling, which would split Ba 5p, Pt 5d and Sb 5p.", "The remaining notes are on the crystal's structure and ground state.", "The magnetic orders were compared without spin–orbit coupling, which is strong on Rh, and can change which is lowest.", "r²SCAN can give a metal moments that are too large, or that the real one lacks, and can choose the wrong order."], "values": {"filled_shells": {"Ba 5p": {"electrons_per_atom": 6.0, "centre_eV": -13.32, "lower_mark_eV": -13.5, "upper_mark_eV": -12.2}, "Rh 4d": {"electrons_per_atom": 8.4, "centre_eV": -1.93, "lower_mark_eV": -4.2, "upper_mark_eV": -0.4}, "Pt 5d": {"electrons_per_atom": 9.2, "centre_eV": -3.37, "lower_mark_eV": -5.0, "upper_mark_eV": -1.4}, "Sb 5s": {"electrons_per_atom": 1.7, "centre_eV": -9.95, "lower_mark_eV": -11.3, "upper_mark_eV": -3.9}, "Sb 5p": {"electrons_per_atom": 3.6, "centre_eV": -3.77, "lower_mark_eV": -5.9, "upper_mark_eV": -0.6}}, "states_at_the_fermi_level_per_eV_per_atom": 0.58, "mean_states_per_eV_per_atom_in_ranges_from_the_fermi_level": {"−1.5 to 0 eV": 0.84, "−0.3 to 0 eV": 0.68, "0 to 0.3 eV": 0.63, "0 to 1.5 eV": 0.43}, "shares_at_the_fermi_level_percent": {"Pt 5d": 28, "Rh 4d": 24, "Sb 5p": 24, "Ba 5d": 13, "Sb 5s": 2, "the rest": 9}, "states_at_the_fermi_level_per_eV_per_atom_of_its_element": {"Ba 5d": 0.39, "Rh 4d": 1.4, "Pt 5d": 0.4, "Sb 5s": 0.045, "Sb 5p": 0.46}}, "structure": {"cell": {"a": 4.703, "c": 10.55}, "sites": [["Ba", "2g", 0, 0.5, 0.2456], ["Rh", "1a", 0, 0, 0], ["Pt", "1c", 0.5, 0.5, 0.5], ["Pt", "1d", 0, 0, 0.5], ["Pt", "2g", 0, 0.5, 0.8817], ["Sb", "1b", 0.5, 0.5, 0], ["Sb", "2g", 0, 0.5, 0.6262]], "relaxed_in": "r²SCAN", "starting_structure": "a calculated one from the Alexandria database"}, "ground_state": {"method": "r²SCAN", "program": "our DFT code", "energy_above_hull_meV_per_atom": 95, "magnetic_order": "ferromagnetic"}, "notes_on_the_results": {"notes": ["Within 1.5 eV of the Fermi level the density of states, per eV and atom and averaged over about 0.1 eV, is highest (1.11) at −1.15 eV. It stays above half of that from −2.28 to +0.47 eV, which reaches beyond those 1.5 eV. Within 1.5 eV of the Fermi level it is lowest (0.22) at the upper end of that range."]}, "run_times": {"this_property": ["Our DFT code, r²SCAN single point with density of states, 2 runs (10 atoms, 256 k-points, 1,372-point k-mesh for the density of states, spin-polarised): 3.4 to 4.0 min each on 16 vCPUs (Intel Xeon).", "Of these, the runs added for the analysis of the shells (methods run: r²SCAN) used 65 vCPU-minutes.", "Of these, the runs added for the analysis of the Fermi level (methods run: r²SCAN) used 54 vCPU-minutes.", "A calculation may also rest on runs that weren't added for it."]}}